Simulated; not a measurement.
{"formula": "Sc3Pd4Ge2Si2", "space_group": "Immm", "property": "plasma frequency and Fermi velocity", "method": {"name": "r²SCAN", "program": "The DFT code and BoltzTraP2 26.3.1", "known_error": "In our tests on 28 metals, its plasma frequencies missed the measured ones by 13% in the median and were mostly too high, most of all in the magnets Fe and FeSn, at 1.7 and 2.6 times the measured."}, "notes": ["BoltzTraP2 interpolated the bands from 4063 irreducible k-points. The sums over the Fermi surface are at 300 K, without spin–orbit coupling. The plasma frequency is Drude's, unscreened. All electrons are taken to have one mean free path λ, which isn't calculated. Correlations that make electrons heavier are left out."], "structure": {"cell": {"a": 3.951, "b": 6.887, "c": 13.374}, "sites": [["Sc", "2a", 0, 0, 0], ["Sc", "4j", 0.5, 0, 0.377], ["Pd", "8l", 0, 0.299, 0.3221], ["Ge", "4h", 0, 0.1894, 0.5], ["Si", "4i", 0, 0, 0.2207]], "relaxed_in": "r²SCAN", "starting_structure": "a calculated one from the Open Quantum Materials Database"}, "values": {"plasma_frequency_eV": 3.0, "rms_fermi_velocity_1e5_m_per_s": 3.73, "resistivity_times_mean_free_path_1e-16_ohm_m2": 22.5, "lowest_plasma_frequency_eV": 2.35, "highest_plasma_frequency_eV": 3.69, "resistivity_times_mean_free_path_along_best_axis_1e-16_ohm_m2": 16.9, "resistivity_times_mean_free_path_along_worst_axis_1e-16_ohm_m2": 31.8}, "ground_state": {"method": "r²SCAN", "program": "dft", "energy_above_hull_meV_per_atom": 0, "magnetic_order": "none"}, "notes_on_the_results": {"notes": ["The plasma frequency is 3.69 eV along a, 2.80 along c and 2.35 along b, with a root mean square of 3.00. On their own k-mesh, these sums have 0.41 states per eV and atom at the Fermi level.", "The resistivity times λ is 16.9 × 10⁻¹⁶ Ω m² along a, 23.5 along c and 31.8 along b, with a harmonic mean of 22.5."]}, "run_times": {"this_property": ["r²SCAN single point with band energies, 13 runs (11 atoms, 240 k-points): from 9 s (bands at 77 k-points) to 30 s (bands at 1,016 k-points) on 16 vCPUs (AMD EPYC), summing to 4.7 min.", "BoltzTraP2, band interpolation and Boltzmann transport, 4 runs (11 atoms, 6 bands): from 3 s (77 irreducible k-points) to 10 s (1,483 irreducible k-points) on 4 vCPUs (AMD EPYC), summing to 22 s.", "BoltzTraP2, band interpolation and Boltzmann transport (11 atoms, 6 bands, 4,063 irreducible k-points): 46 s on 32 vCPUs (AMD EPYC).", "Together these used 1.7 vCPU-hours."]}}